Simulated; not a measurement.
{"formula": "BaSrGa4O8", "space_group": "P-31m", "property": "effective masses", "method": {"name": "r²SCAN without spin–orbit coupling or phonons, as the bare bands' conductivity masses, averaged over each edge's carriers at 300 K", "program": "The DFT code and BoltzTraP2 26.3.1", "known_error": "We have no test on bands as narrow as its holes', whose masses depend strongly on the functional, and whose real carriers often hop as small polarons, while in our tests the electrons' masses of 12 semiconductors were 8% off HSE06's."}, "notes": ["A carrier's mass is the harmonic mean over directions.", "The distance to the next band is the least at one k-point, among the states within 0.1 eV of the edge.", "Values are capped at 50 mₑ. A heavier mass is only rough, and the interpolation's noise can make it far too light.", "Coordinates of k are in the reciprocal axes of the conventional cell.", "The remaining notes are on the crystal's structure and ground state.", "The gap in r²SCAN is typically 20 to 30% too narrow, by our tests."], "structure": {"cell": {"a": 5.382, "c": 8.126}, "sites": [["Ba", "1a", 0, 0, 0], ["Sr", "1b", 0, 0, 0.5], ["Ga", "4h", "1/3", "2/3", 0.2246], ["O", "2c", "1/3", "2/3", 0], ["O", "6k", 0.345, 0, 0.2909]], "relaxed_in": "r²SCAN", "starting_structure": "a calculated one from the Open Quantum Materials Database"}, "values": {"electron_mass_mₑ": 0.37, "electron_masses_by_direction_mₑ": {"in the ab plane": 0.36, "along c": 0.39}, "electron_density_of_states_mass_mₑ": 0.36, "effective_density_of_conduction_states_at_300_K_per_cm3": 5.5e+18, "conduction_bottom_at": "Γ", "distance_to_the_next_conduction_band_eV": 2.15, "hole_mass_mₑ": 5.9, "hole_masses_by_direction_mₑ": {"in the ab plane": 4.1, "along c": "over 50"}, "hole_density_of_states_mass_mₑ": 13, "effective_density_of_valence_states_at_300_K_per_cm3": 1.1e+21, "valence_top_at": "near k = (0.66, −0.31, 0.42)", "distance_to_the_next_valence_band_eV": 0.0}, "ground_state": {"method": "r²SCAN", "program": "dft", "energy_above_hull_meV_per_atom": 15, "magnetic_order": "none"}, "notes_on_the_results": {"notes": ["Holes, whose edge lies at a point near k = (0.66, −0.31, 0.42): 4.09 mₑ in the ab plane and 53 along c, with a harmonic mean of 5.91. Their density-of-states mass, with all bands and valleys, is 12.5 mₑ. At the edge's own wavevector, the next band lies 0.48 eV lower. Among the states within 0.1 eV of the edge, that vertical distance falls to zero.", "The remaining notes are on the crystal's structure and ground state.", "The crystal lies 15 meV per atom above another structure of this formula, one from OQMD in space group Imm2."]}, "run_times": {"this_property": ["r²SCAN single point with band energies, 3 runs (14 atoms, 48 k-points): from 9 s (bands at 1 k-point) to 14 s (bands at 37 k-points) on 4 vCPUs (AMD EPYC), summing to 36 s.", "r²SCAN single point with band energies, 3 runs (14 atoms, 48 k-points): from 9 s to 23 s (both of those: bands at 320 k-points) on 16 vCPUs (AMD EPYC), summing to 47 s.", "BoltzTraP2, band interpolation and Boltzmann transport (14 atoms, 4 bands, 283 irreducible k-points): 5 s on 4 vCPUs (AMD EPYC).", "Together these used 15 vCPU-minutes."]}}